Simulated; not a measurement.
{"formula": "Nb3Si2", "space_group": "P4/mbm", "property": "lattice thermal conductivity", "of": {"temperature_K": 600}, "method": {"name": "the phonons' Boltzmann equation with three-phonon, four-phonon and isotope scattering but none by electrons, and wave-like tunnelling between branches, on forces from r²SCAN", "program": "The DFT code, phono3py 4.13 and FourPhonon 1.3, with our own scripts for the force constants", "known_error": "In our test on six metals, against the lattice's part in published calculations that have the electrons' scattering, three came within 15% and three were about 2 to 4 times too high, and four carbides and nitrides that we checked for their high values were 4 to 9 times too high."}, "notes": ["The conductivity is a mean over directions, for the perfect lattice as it is at 0 K, whether or not that survives to this temperature.", "The force constants were fitted to the forces in 82 randomly displaced supercells, without the long-range forces of Born charges, which need a gap.", "In r²SCAN the crystal has no gap, or one of under 0.1 eV. Heat that electrons carry, which is most of a good metal's, is left out, and so is their scattering of phonons. In our test, InAs, InSb and black phosphorus, whose calculated gaps are under 0.1 eV, came within 13% of their measured conductivities. Cu, TiC and θ-TaN came within 15% of the lattice's part in published calculations that have that scattering, but W was 4 times as high. Al was about 2 to 3.5 times as high as published even without it. TiN, HfN, TaC and NbC, which were checked for their high values, were 4 to 9 times as high as published lattice parts.", "The strongest bonds set the cubic forces' share, which says little of a loosely held atom.", "The carriers' medians are weighted by the heat that each mode carries, and that of the free path needn't be the product of the other two. These medians follow whichever modes still carry the heat, so more scattering can raise them.", "Branches are counted from the lowest at each wavevector.", "The phonons' mesh has 1,215 wavevectors, and a listed mode's share of the heat is that of all its equivalent wavevectors together. The modes nearest Γ also stand for the longer waves that the mesh misses, so their shares, and those of the lowest frequencies, depend on the mesh.", "Tunnelling between branches is in the conductivity, and is left out of the shares of the heat and of the medians. Tunnelling isn't calculated again for any figure in grains, with one isotope or without four-phonon scattering.", "The grains' walls are taken to scatter every phonon.", "The heat capacity and the diffusivity too are the vibrations' alone.", "The supercells' electrons are smeared by 0.2 eV, which weakens any anomaly that comes from the Fermi surface.", "Wavevectors q are in the reciprocal axes of the conventional cell."], "caution": "Some of these results are doubtful; see the notes after them.", "values": {"conductivity_W_per_m_K": 9.4, "conductivity_by_axis_W_per_m_K": {"a": 8.6, "b": 8.6, "c": 11}, "isotopically_pure_conductivity_W_per_m_K": 9.5, "conductivity_in_100_nm_grains_W_per_m_K": 6.6, "lattice_thermal_diffusivity_mm2_per_s": 3.7, "isochoric_heat_capacity_MJ_per_m3_K": 2.52, "heat_carriers": {"median_free_path_nm": 38, "median_speed_km_per_s": 3.2, "median_lifetime_ps": 13, "percent_of_heat_capacity_that_carries_half_the_heat": 2.0}, "frequency_below_which_heat_is_carried_cm-1": {"50%": 100, "90%": 167}, "percent_of_heat_by_frequency_cm-1": {"0 to 40": 9, "40 to 60": 13, "60 to 80": 12, "80 to 100": 16, "100 to 120": 16, "120 to 140": 16, "140 to 160": 7, "160 to 180": 4, "180 to 200": 3, "over 200": 5}, "percent_of_heat_by_branch": {"1": 24, "2": 19, "3": 24, "4": 11, "5": 6, "6": 2, "7 to 30": 14}, "modes_that_carry_the_most_heat": [{"branch": 3, "at": "q = (1/9, 0, 1/15)", "equivalent_wavevectors": 8, "frequency_cm-1": 60, "speed_km_per_s": 6.7, "lifetime_ps": 22, "percent_of_heat": 3.0}, {"branch": 3, "at": "q = (1/9, 1/9, 1/15)", "equivalent_wavevectors": 8, "frequency_cm-1": 72, "speed_km_per_s": 6.6, "lifetime_ps": 22, "percent_of_heat": 2.5}, {"branch": 3, "at": "q = (1/9, 0, 0)", "equivalent_wavevectors": 4, "frequency_cm-1": 40, "speed_km_per_s": 7.0, "lifetime_ps": 32, "percent_of_heat": 2.5}, {"branch": 3, "at": "q = (1/9, 1/9, 0)", "equivalent_wavevectors": 4, "frequency_cm-1": 56, "speed_km_per_s": 6.9, "lifetime_ps": 32, "percent_of_heat": 2.1}, {"branch": 3, "at": "q = (2/9, 1/9, 0)", "equivalent_wavevectors": 8, "frequency_cm-1": 84, "speed_km_per_s": 5.6, "lifetime_ps": 19, "percent_of_heat": 1.4}, {"branch": 3, "at": "q = (2/9, 1/9, 1/15)", "equivalent_wavevectors": 16, "frequency_cm-1": 94, "speed_km_per_s": 5.2, "lifetime_ps": 11, "percent_of_heat": 1.3}, {"branch": 1, "at": "q = (1/9, 0, 0)", "equivalent_wavevectors": 4, "frequency_cm-1": 22, "speed_km_per_s": 4.0, "lifetime_ps": 46, "percent_of_heat": 1.2}, {"branch": 2, "at": "q = (1/9, 0, 1/15)", "equivalent_wavevectors": 8, "frequency_cm-1": 36, "speed_km_per_s": 4.2, "lifetime_ps": 21, "percent_of_heat": 1.1}], "heat_capacity_weighted_anharmonic_linewidth_percent_of_frequency": 0.93, "cubic_forces_at_classical_thermal_displacements_percent_of_harmonic": 16, "four_phonon_percent_of_heat_carrying_phonons_scattering": 8, "tunnelling_percent_of_conductivity": 2}, "structure": {"cell": {"a": 6.732, "c": 3.502}, "sites": [["Nb", "2a", 0, 0, 0], ["Nb", "4h", 0.1718, 0.6718, 0.5], ["Si", "4g", 0.3729, 0.8729, 0]], "relaxed_in": "r²SCAN", "starting_structure": "a calculated one from the Materials Project"}, "ground_state": {"method": "r²SCAN", "program": "dft", "energy_above_hull_meV_per_atom": 16, "magnetic_order": "none"}, "notes_on_the_results": {"notes": ["Its phonons live so long that scattering by electrons, which is left out, may well dominate. So the conductivity may be several times too high, and fall too fast with temperature.", "The conductivity would be 10% higher without four-phonon scattering, and unchanged in the relaxation-time approximation.", "Our own correction for the longest sound waves, which phono3py's mesh samples poorly, gives 7% of the conductivity.", "A separate calculation of its harmonic spectrum, by frozen waves, found no imaginary mode at its own wavevectors."]}, "run_times": {"this_property": ["Drawing of randomly displaced supercells: 1 s on 4 vCPUs (AMD EPYC).", "r²SCAN single point, 86 runs: from 14 s (40 atoms, 28 k-points) to 63 s (50 atoms, 3×3×3 k-mesh) on 16 vCPUs, summing to 38 min.", "phono3py and FourPhonon, phonon Boltzmann transport with three-phonon scattering and randomly sampled four-phonon processes, after a fit of force constants to given forces (10 atoms, 1,215 three-phonon q-points): 3.8 min on 16 vCPUs (AMD EPYC).", "Together these used 11 vCPU-hours."]}}